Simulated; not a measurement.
{"formula": "BaSO4", "space_group": "Pnma", "property": "the electronic and static permittivities, Born charges and optical vibrations at Γ", "method": {"name": "the dielectric response, starting from the crystal as relaxed in HSE06+D3", "program": "our DFT code", "run_in": "HSE06+D3", "as_run": ["Our DFT code calculated the response to a field and the vibrations at Γ by perturbation theory in HSE06+D3, for the relaxed crystal. The force constants come from a coarser k-mesh than usual, and are corrected by the change that r²SCAN shows between the two."], "by_quantity": ["birefringence: HSE06+D3, of the electrons alone, at long wavelengths; in size", "refractive index: HSE06+D3, of the electrons alone, at long wavelengths"], "in_general": "Perturbation theory gives the electronic permittivity and, except in most magnets, the Born charges. Where it can't take the ground state's functional, another stands in. Harmonic vibrations give the ions' part. Against measurements, r²SCAN's electronic permittivity was typically 5% off (HSE06's 2%), at worst 31% high or 66% low, and the top frequency 3%. Across 120 crystals, r²SCAN's static permittivity was typically 4% off below 20, and 21% above. Our DFT code gives the electrons' response and force constants. A repeat uses VASP. Our own scripts take slopes where runs give only forces or Berry phases, impose symmetry and sum rules, find the modes, and apply Gonze and Lee's formulas."}, "notes": ["Our DFT code calculated the response to a field and the vibrations at Γ by perturbation theory in HSE06+D3, for the relaxed crystal. The force constants come from a coarser k-mesh than usual, and are corrected by the change that r²SCAN shows between the two."], "structure": {"cell": {"a": 8.81, "b": 5.424, "c": 7.108}, "sites": [["Ba", "4c", 0.1844, 0.25, 0.1582], ["S", "4c", 0.0635, 0.25, 0.6902], ["O", "4c", 0.1862, 0.25, 0.55], ["O", "4c", 0.4131, 0.25, 0.8958], ["O", "8d", 0.0803, 0.0292, 0.8116]], "relaxed_in": "HSE06+D3", "starting_structure": "a measured one from the Crystallography Open Database"}, "values": {"electronic_permittivity": 2.69, "static_permittivity": 11.0, "refractive_index": 1.639, "birefringence": 0.013, "lowest_optical_vibration_at_Γ_in_cm⁻¹": 49, "highest_vibration_at_Γ_without_the_longitudinal_shift_in_cm⁻¹": 1262, "highest_vibration_at_Γ_with_the_longitudinal_shift_in_cm⁻¹": 1276}, "notes_on_the_results": {"notes": ["Electronic permittivity ε∞, with the ions held: 2.71 along a, 2.67 along b and 2.67 along c, with a mean of 2.69. Well below the gap and above the vibrations, the mean gives a refractive index of 1.639, and the birefringence is 0.013.", "Born charges in e, as means over directions: Ba +2.78, S +3.54, O1 −1.55 (principal values −2.29, −1.24 and −1.13), O2 −1.51 (principal values −2.46, −1.07 and −1.01), O3 −1.63 (principal values −2.30, −1.33 and −1.26).", "Static permittivity, with the ions free and the cell held: 8.26 along a, 16.5 along b and 8.38 along c, with a mean of 11.0. Of the 8.35 that the ions add to the mean, 3.88 comes from the vibration at 63 cm⁻¹ (kinetic energy 65% O, 25% Ba and 10% S), 0.77 from that at 111 cm⁻¹ (57% Ba and 36% O) and 0.68 from that at 87 cm⁻¹ (56% O and 40% Ba). The polar vibrations' mean frequency, weighted by what each adds and taken over inverse squares, is 82 cm⁻¹.", "Optical vibrations at Γ, without the longitudinal shift, run from 49 to 1262 cm⁻¹, and number 69. The lowest one's kinetic energy is 79% Ba and 20% O, and the highest one's 55% O and 45% S. With the field that a long polar wave brings, the highest frequency in any direction is 1276 cm⁻¹."]}, "run_times": {"this_calculation": ["Our DFT code, HSE06+D3 DFPT Γ-point phonons with their ground state (24 atoms, 12 k-points): 17 min on 16 vCPUs (AMD EPYC).", "Our DFT code, r²SCAN DFPT Γ-point phonons with their ground state, 2 runs (24 atoms): 68 s (12 k-points) and 5.8 min (36 k-points) on 16 vCPUs.", "Our DFT code, HSE06 single point (24 atoms, 12 k-points): 67 s on 16 vCPUs (Intel Xeon).", "Our DFT code, HSE06 DFPT permittivity and Born charges with their ground state (24 atoms, 12 k-points): 4.8 min on 16 vCPUs (Intel Xeon).", "Together these used 8.1 vCPU-hours."]}}